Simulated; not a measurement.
{"step": "AlH2(Cp)* → AlH2* + (Cp)*", "abbreviations": {"Cp": "cyclopentadienyl, C5H5"}, "face": "γ-TiAl(110)", "about": "Part of a network of reactions for the thermal atomic layer deposition of TiAl on itself. The slab was cut from the crystal at rev-vdW-DF2's lattice (a = 2.808, c = 4.064 Å), and is 8.4 Å thick, with its lowest 57% of atoms held and Al outermost. Its indices are those of the usual four-atom cell, whose a is √2 times that one. In rev-vdW-DF2 it had the lowest surface energy, by only 1 to 3%, of 8 endings of 5 low-index faces that aren't polar, each in its smallest cell, at chemical potentials midway between those of the film's equilibria with its two neighbouring solids. In rev-vdW-DF2's tests of this slab with Cl, CO and an adatom, a finer k-mesh than the energies' moved an energy of adsorption by up to 0.02 eV (1.3%), a wider cell (where the site was the same) by 0.02 eV (1.4%), and more held layers by 0.09 eV (6.0%), where the percentages are of those energies' mean size. The film is taken to be this form of the crystal, though it may grow in another, or be amorphous. The clean slab has no moment in rev-vdW-DF2, but r²SCAN+rVV10 has a magnetic state that is 5 meV an atom lower, which isn't used.", "method": "Plane-wave PAW DFT in our DFT code. rev-vdW-DF2 made the structures and vibrations, from starts that learned potentials proposed, and r²SCAN+rVV10, optB88-vdW and RPBE are single points on those structures. optB88-vdW is close kin to rev-vdW-DF2, so their agreement shows little, and RPBE has no dispersion, so it binds large fragments too weakly. A star marks what is adsorbed. Each fragment is alone in its cell on a clean face, where a film that grows is crowded and rough. Energies are electronic, with no zero-point energy unless they say so. The slab is Al48Ti36, with its lowest 48 atoms held, in a cell of 1.37 nm² by 25 Å, with a dipole correction. Its k-mesh is 2×2 shifted for structures and 3×3 for energies, which are extrapolated from a Gaussian smearing of 0.2 eV. Each energy had a search for lower electronic states. rev-vdW-DF2's also tested for a magnet, and the other methods have spin only where it found one. Wavenumbers are with the slab held still, so by the reduced mass the stretch of a bond to one of its atoms is too low, by up to about half where that atom is much the lighter. Reactants and products are each at their lowest found, and apart, from runs that aren't among those timed here. Free molecules and solids were relaxed in rev-vdW-DF2 too, in cells and meshes of their own, and each method has one cutoff for them and the slab. Atoms count as bonded within 1.22 times the sum of their covalent radii plus 0.1 Å, and hollows of different stacking aren't told apart.", "search": "The learned potential PET-MAD began 32 scans, and refined the lowest, which it also tried at 24 other places. Another learned potential climbed from 32 copies of the lowest tops. A second search began from a low pose of AlH2(Cp)* that DFT had relaxed. DFT tried 4 of the lowest paths, and a lower one may exist. Moves between sites and conformers are taken to be faster than the step. One calculator jumped between all these structures, which is the likely cause of any warning on its trajectory's energy.", "known_errors": ["Against 15 barriers of small molecules on Ru, Rh, Ir and NiAl, derived from measurements (three are those of functionals that match molecular beams, one of them RPBE), the mean absolute error was 0.41 eV (46% of the mean size) in rev-vdW-DF2, 0.50 (55%) in r²SCAN+rVV10, 0.35 (39%) in optB88-vdW and 0.16 (18%) in RPBE. On average rev-vdW-DF2 put the 7 from the gas 0.56 eV (77%) too low, the 5 splittings on the surface 0.29 eV (31%) too low and the 3 recombinations 0.28 eV (22%) too high. In rev-vdW-DF2, 29 differences between them of over 0.2 eV (0.87 on average) were 58% off, and 86% had the right sign. So rev-vdW-DF2 missed our pass mark (0.2 eV and 25%, with differences under 50% off and 85% right in sign). RPBE met it. Trends between faces are barely tested. No measured case had a halogen, a precursor or a large ligand, or was on Mo or a silicide.", "In all 26 whole reactions that were checked against tabulated enthalpies (of metal halides, carbonyls and RuO₄), all four methods put the way from the gaseous precursor to the film too far uphill, by a mean 1.6 to 1.9 eV a molecule (47% to 57% of the mean size). Their spread doesn't show this error, and how it's shared among the steps is unknown.", "A random 162 steps were searched again on PET-MAD alone, about three times as hard and from another seed. In rev-vdW-DF2 its top was over 0.1 eV lower (about 14% of a typical barrier) in 24, and that much higher in 11. Only 10 of the lower ones were converged saddles that lead to the products, and those were at most 0.5 eV lower.", "As a test of the program alone, VASP made r²SCAN+rVV10 single points on the same structures for 1099 steps of smaller fragments without spin. Its barriers differed from our DFT code's by a mean 0.004 eV (0.6% of their mean size), and by at most 0.03."], "outcome": "The top is a saddle that was converged on DFT's forces, with a negative curvature along its mode. DFT relaxations from its two sides gave the structures before and after it. Those could stop at 0.05 eV/Å, so either may be a shelf and no true minimum.", "top_above_the_reactants_eV": {"rev-vdW-DF2": 0.76, "r²SCAN+rVV10": 0.82, "optB88-vdW": 0.72, "RPBE": 0.7, "range": "0.12 eV, 16% of their mean size (0.10 eV without RPBE)"}, "top_above_the_free_molecule_eV": {"rev-vdW-DF2": -1.49, "r²SCAN+rVV10": -1.65, "optB88-vdW": -1.46, "RPBE": -0.63, "range": "1.02 eV, 78% of their mean size (0.19 eV without RPBE)", "signs": "agree"}, "reaction_energy_eV": {"rev-vdW-DF2": 0.51, "r²SCAN+rVV10": 0.57, "optB88-vdW": 0.46, "RPBE": 0.41, "range": "0.16 eV, 33% of their mean size (0.11 eV without RPBE)", "signs": "agree"}, "rates": {"about": "By transition-state theory, at kT/h over the highest in free energy of the top and the two sides, with no tunnelling, diffusion or count of equivalent paths. Where two fragments meet, a constant is per site, and is to be multiplied by both coverages. The adsorbate's atoms vibrate harmonically on a rigid slab, with imaginary modes and those under 50 cm⁻¹ raised to that, which understates the entropy of what is loosely bound.", "°C": [200, 300, 400], "forward": {"rev-vdW-DF2_zero_point_change_to_the_top_eV": -0.06, "rev-vdW-DF2_prefactor_over_the_top_at_300_°C_per_s": "2.8e+12", "log10_rate_constant_per_s": {"rev-vdW-DF2": [4.9, 6.2, 7.2], "r²SCAN+rVV10": [4.3, 5.8, 6.8], "optB88-vdW": [5.3, 6.6, 7.5], "RPBE": [5.6, 6.8, 7.7], "range": [1.3, 1.0, 0.9], "range_without_RPBE": [1.0, 0.8, 0.7]}}, "backward": {"rev-vdW-DF2_zero_point_change_to_the_top_eV": 0.0, "rev-vdW-DF2_prefactor_over_the_top_at_300_°C_per_s": "1.4e+12", "log10_rate_constant_per_s": {"rev-vdW-DF2": [9.5, 9.9, 10.3], "r²SCAN+rVV10": [9.6, 10.0, 10.3], "optB88-vdW": [9.4, 9.9, 10.2], "RPBE": [9.2, 9.7, 10.0], "range": [0.4, 0.3, 0.3], "range_without_RPBE": [0.2, 0.1, 0.1]}}, "from_the_gas": {"about": "Of an ideal gas that is trapped at every collision, and then either leaves or takes this step, on 15 sites a nm².", "collisions_per_site_and_s_at_10_Pa": [8300.0, 7600.0, 7000.0], "log10_chance_per_collision": {"rev-vdW-DF2": [0.0, 0.0, 0.0], "r²SCAN+rVV10": [0.0, 0.0, 0.0], "optB88-vdW": [0.0, 0.0, 0.0], "RPBE": [0.0, -0.2, -0.6], "range": [0.0, 0.2, 0.6], "range_without_RPBE": [0.0, 0.0, 0.0]}}}, "in_rev-vdW-DF2": {"apart": {"AlH2(Cp)*": "Al to 4 Al and 1 Ti; H to 1 Al and 2 Ti; H to 1 Al", "AlH2*": "Al to 4 Al and 1 Ti; H to 1 Al", "(Cp)*": "C to 1 Al (×2)"}, "along_the_path": {"before": {"eV_against_the_top_on_the_structures_mesh": -0.41, "parting_Al1–C8_Å": 2.07, "bonded": "Al to 4 Al and 1 Ti; H to 1 Al (×2)"}, "top": {"eV_against_the_top_on_the_structures_mesh": 0.0, "parting_Al1–C8_Å": 2.46, "bonded": "Al to 4 Al and 1 Ti; C to 1 Al; H to 1 Al"}, "after": {"eV_against_the_top_on_the_structures_mesh": -0.2, "parting_Al1–C8_Å": 3.39, "bonded": "Al to 3 Al and 1 Ti; C to 1 Al (×2); H to 1 Al"}}, "at_the_top": {"bonds_to_the_slab_Å": {"Al1–Al(s)": [2.63, 2.87, 2.89, 3.14], "Al1–Ti(s)": [2.69], "C10–Al(s)": [2.36], "H13–Al(s)": [1.74]}, "own_bonds_Å": {"C2–C4": 1.41, "C4–C6": 1.41, "Al1–C8": 2.46, "C6–C8": 1.42, "C2–C10": 1.44, "C8–C10": 1.44, "Al1–H12": 1.61, "Al1–H13": 1.82}, "bader_charge_e": -1.17, "bader_charges_e": {"Al1": 1.12, "C2": -0.23, "C4": -0.05, "C6": -0.05, "C8": -0.27, "C10": -0.32}, "work_function_eV": {"clean": 4.29, "with_it": 4.31}, "d_band_centre_of_the_bonded_atoms_when_clean_eV": 1.13, "largest_move_of_a_slab_atom_Å": 0.2, "wavenumbers_cm-1": "62i 55 71 112 134 170 179 225 248 441 499 568 582 606 728 735 757 793 818 849 873 979 989 1029 1042 1051 1104 1228 1326 1334 1341 1407 1418 1748 3070 3085 3108 3117 3133", "structure_Å": "Al1 0.00 0.00 1.41; C2 2.11 3.57 2.40; H3 2.89 4.33 2.27; C4 0.78 3.80 2.83; H5 0.29 4.77 2.89; C6 0.20 2.57 3.16; H7 -0.82 2.41 3.51; C8 1.16 1.55 2.93; H9 1.14 0.55 3.38; C10 2.35 2.16 2.42; H11 3.34 1.70 2.45; H12 -1.00 -0.48 2.58; H13 1.44 -1.04 1.79; Ti(s) -0.13 0.30 -1.27; Al(s) 1.99 -1.16 0.14; Al(s) -2.25 -1.11 0.01; Al(s) 1.97 1.69 0.14; Al(s) -2.22 1.69 -0.02"}}, "notes": ["No barrier was sought between the gas and its adsorbed state."], "doubts": ["Some of these results are doubtful; see the notes after them."], "notes_on_the_results": {"doubts": ["AlH2(Cp)* is 0.12 eV higher in rev-vdW-DF2 in the lowest pose found with no bond past the usual limit."]}, "run_times": ["a search for a fragment's poses with the learned potential PET-MAD (97 atoms): 1,118 s on 16 vCPUs (Intel Xeon).", "a search for a step's saddles with the learned potential PET-MAD, 2 runs (97 atoms): 2,583 to 2,798 s each on 16 vCPUs (AMD EPYC).", "rev-vdW-DF2 search for a saddle and its ends in our DFT code, with the learned potential PET-MAD choosing the steps, 3 runs (97 atoms): 1,021 to 1,523 s each on 16 vCPUs (AMD EPYC, Intel Xeon).", "rev-vdW-DF2 relaxation of a slab in our DFT code (84 atoms): 24 s on 16 vCPUs (AMD EPYC).", "rev-vdW-DF2 single point on a slab in our DFT code, with a search for lower electronic states, 3 runs (84 to 97 atoms): 22 to 426 s each on 16 vCPUs (AMD EPYC, Intel Xeon).", "r²SCAN+rVV10 single point on a slab in our DFT code, with a search for lower electronic states, 2 runs (84 to 97 atoms): 85 to 227 s each on 16 vCPUs (AMD EPYC).", "optB88-vdW single point on a slab in our DFT code, with a search for lower electronic states, 2 runs (84 to 97 atoms): 35 to 48 s each on 16 vCPUs (AMD EPYC).", "RPBE single point on a slab in our DFT code, with a search for lower electronic states, 2 runs (84 to 97 atoms): 26 to 35 s each on 16 vCPUs (AMD EPYC).", "searches for saddles and their ends with a learned potential, and not DFT (97 atoms): 8 s on one shared H100.", "rev-vdW-DF2 force constants of an adsorbate by finite differences in our DFT code, 3 runs (97 atoms): 280 to 1,218 s each on 16 vCPUs (AMD EPYC, Intel Xeon)."]}